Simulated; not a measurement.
{"formula": "Nb2Pt3S8", "space_group": "Pbam", "property": "electric field gradients and quadrupole couplings", "method": {"name": "r²SCAN", "program": "dft", "known_error": "In our tests on 74 crystals, 83 quadrupole couplings of various elements lay typically 10% from the measured ones, and within 25% four times in five, though small ones can be far off."}, "notes": ["The gradients are for atoms at rest. Vzz is the tensor's principal value of largest size. A coupling is the size of eQVzz/h, for the isotope's tabulated quadrupole moment Q (Stone, IAEA, INDC(NDS)-0833, 2021). A site's number counts its element's sites in the structure's order.", "Spin–orbit coupling is left out, which can move the gradients at and beside Pt. In our tests it moved some heavy elements' by next to nothing, and Bi's in Bi₂Se₃ by over half."], "caution": "Some of these results are doubtful; see the notes after them.", "structure": {"cell": {"a": 10.62, "b": 14.566, "c": 3.471}, "sites": [["Pt", "2a", 0, 0, 0], ["Pt", "4g", 0.1421, 0.2741, 0], ["Nb", "4h", 0.197, 0.8761, 0.5], ["S", "4g", 0.0301, 0.8419, 0], ["S", "4g", 0.2201, 0.999, 0], ["S", "4h", 0.0716, 0.371, 0.5], ["S", "4h", 0.2362, 0.7098, 0.5]], "relaxed_in": "r²SCAN", "starting_structure": "a guess, made by putting other elements into another crystal's structure, and relaxing or resizing it with learned potentials"}, "values": {"sites": {"Pt1": {"Vzz_1e21_V_per_m2": null}, "Pt2": {"Vzz_1e21_V_per_m2": null}, "Nb": {"Vzz_1e21_V_per_m2": -6.73, "asymmetry": 0.82, "Vzz_axis": "at 44° to its shortest bond (to S)", "isotope": "93Nb", "quadrupole_coupling_size_MHz": 52.1, "highest_NQR_line_MHz": 8.18}, "S1": {"Vzz_1e21_V_per_m2": 5.78, "asymmetry": 0.92, "isotope": "33S", "quadrupole_coupling_size_MHz": 9.71, "highest_NQR_line_MHz": 5.5}, "S2": {"Vzz_1e21_V_per_m2": 7.52, "asymmetry": 0.42, "isotope": "33S", "quadrupole_coupling_size_MHz": 12.6, "highest_NQR_line_MHz": 6.49}, "S3": {"Vzz_1e21_V_per_m2": -7.27, "asymmetry": 0.87, "isotope": "33S", "quadrupole_coupling_size_MHz": 12.2, "highest_NQR_line_MHz": 6.83}, "S4": {"Vzz_1e21_V_per_m2": -7.31, "asymmetry": 0.79, "isotope": "33S", "quadrupole_coupling_size_MHz": 12.3, "highest_NQR_line_MHz": 6.75}}}, "ground_state": {"method": "r²SCAN", "program": "dft", "energy_above_hull_meV_per_atom": 0, "magnetic_order": "none"}, "notes_on_the_results": {"notes": ["In 10²¹ V/m², Vzz comes out as +12.9 (asymmetry 0.66) at Pt1 and −9.11 (asymmetry 0.96) at Pt2. That isn't given as a value, since it's what is left of large parts that cancel, on which our codes have disagreed.", "By Löwdin's projections, Nb's d orbitals hold 3.95 electrons, and dxy + dx²−y² − (dxz + dyz)/2 − dz² is −0.05, with z along the axis of Vzz. These counts move charge from anions to cations, so they compare only between sites with like neighbours, and to about 0.03 electron. A positive imbalance makes Vzz more positive, but uneven p orbitals, which aren't counted, often outweigh it.", "Where the asymmetry is near 1, Vzz's sign and axis say little.", "The remaining notes are on the crystal's structure and ground state.", "At its size, the gap in r²SCAN is typically 20 to 40% too narrow, by our tests, and can be under half the real one."]}, "run_times": {"this_property": ["r²SCAN single point with electric field gradients (26 atoms, 84 k-points): 15 s on 16 vCPUs (AMD EPYC).", "r²SCAN single point (26 atoms, 84 k-points): 22 s on 16 vCPUs (AMD EPYC).", "Together these used 9.9 vCPU-minutes."]}}